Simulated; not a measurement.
{"formula": "LaRu4Sb12", "space_group": "Im-3", "property": "a first look at the mean thermal expansion and, from orthorhombic up, each axis's", "method": {"name": "quasi-harmonic phonons in a learned potential, starting from the crystal as relaxed in r²SCAN", "program": "the learned potential PET-MAD", "settings": {"potential": "PET-MAD"}, "run_in": "PET-MAD", "by_quantity": ["bulk modulus: PET-MAD, Reuss's bound at 300 K, on a structure that the potential relaxed and DFT didn't", "Grüneisen parameter, linear thermal expansion: PET-MAD, quasi-harmonic to first order, on a structure that the potential relaxed and DFT didn't, at 300 K", "heat capacity: PET-MAD, quasi-harmonic to first order, at constant pressure, on a structure that the potential relaxed and DFT didn't, at 300 K", "mean linear thermal expansion: PET-MAD, quasi-harmonic to first order, on a structure that the potential relaxed and DFT didn't"], "in_general": "The potential, not DFT, relaxes the crystal, whose phonons are calculated with it pulled and pushed. Grüneisen's relation gives the expansion, at the volume of 0 K. A potential's phonons can change erratically with strain. Which axis expands most is often wrong. The potential gives the forces and stresses. Our own scripts relax the crystal and take its compliance and force constants by finite differences, phonopy interpolates those, and the scripts sum over the modes.", "caveats": ["This first-order formula was chosen here over the full quasi-harmonic one because it matched measured expansions better, and this crystal may have been among those compared."]}, "structure": {"cell": {"a": 9.337}, "sites": [["La", "2a", 0, 0, 0], ["Ru", "8c", 0.25, 0.25, 0.25], ["Sb", "24g", 0, 0.1582, 0.3413]], "relaxed_in": "r²SCAN", "starting_structure": "a calculated one from the Materials Project"}, "values": {"mean_linear_thermal_expansion_at_300_K_by_a_learned_potential_in_10⁻⁶/K": 8.7, "mean_linear_thermal_expansion_from_300_to_1000_K_by_a_learned_potential_in_10⁻⁶/K": 8.9, "mean_Grüneisen_parameter_at_300_K_by_a_learned_potential": 1.29, "thermal_pressure_coefficient_at_300_K_by_a_learned_potential_in_MPa/K": 2.15, "Reuss_bulk_modulus_at_300_K_by_a_learned_potential_in_GPa": "80.5 (and 83.6 at 0 K without vibrations)", "heat_capacity_at_constant_pressure_at_300_K_by_a_learned_potential_in_J/(K·mol_of_atoms)": 24.3, "thermal_expansion_along_a_at_300_K_by_a_learned_potential_in_10⁻⁶/K": 8.7, "thermal_expansion_along_b_at_300_K_by_a_learned_potential_in_10⁻⁶/K": 8.7, "thermal_expansion_along_c_at_300_K_by_a_learned_potential_in_10⁻⁶/K": 8.7}, "notes_on_the_results": {"notes": ["Thermal expansion, quasi-harmonic to first order, in the learned potential PET-MAD, which learned r²SCAN. The potential itself relaxed the crystal, to 23.98 Å³ per atom, and every value here is for that structure, which DFT didn't relax. The phonons are on a dense mesh, with the crystal pulled and pushed a little. It leaves out electrons, spins, defects, melting and other changes of phase, and any anharmonicity beyond the modes' shift with strain.", "At 300 K the mean linear coefficient is 8.7 × 10⁻⁶/K. The mean coefficient is 6.3 at 100 K, 8.2 at 200 K, 8.8 at 400 K, 8.9 at 500 K, 9.0 at 700 K, 9.0 at 1000 K and 9.0 at 1300 K, and averages 8.9 from 300 to 1000 K. The modes and the stiffness are kept as at 0 K, so a real crystal's coefficient usually rises further when hot.", "At 300 K the coefficient is the mean Grüneisen parameter, 1.29, times the heat capacity, 1.66 J/(K cm³), over three times the bulk modulus, 82.6 GPa by Reuss's bound, all at the volume that zero-point motion gives at 0 K. The first two multiply to the thermal pressure coefficient, by which the pressure rises at fixed volume: 2.15 MPa/K.", "The lowest third of the modes, at 74 cm⁻¹ on average and with 74% of their kinetic energy on Sb, have a Grüneisen parameter of 0.52, and add 1.2 × 10⁻⁶/K to the mean coefficient. For the middle third (126 cm⁻¹, 92% on Sb) those are 1.69 and 3.8, and for the highest (186 cm⁻¹, 54% on Ru) 1.70 and 3.7.", "Zero-point motion changes the static crystal's volume by +0.29%, and warming to 300 K by a further +0.56%. That takes the bulk modulus from the static crystal's 83.6 GPa to 80.5. The heat capacity at 300 K is 24.1 J/(K·mol of atoms) at constant volume, and 24.3 at constant pressure."]}, "run_times": {"this_calculation": ["The learned potential PET-MAD, relaxation (17 atoms): 13 s on 4 vCPUs (AMD EPYC).", "The learned potential PET-MAD, relaxation, and quasi-harmonic phonons in supercells (17-atom unit cell): 1.8 min on 4 vCPUs (AMD EPYC).", "Together these used 8.2 vCPU-minutes."]}}